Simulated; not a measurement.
{"material": "Pm-3m YMg(110) on P4₂/mnm IrO₂(100)", "family": "joints between two conductors", "design": {"substrate": "IrO2", "film": "YMg", "fit": 1}, "method": "Our DFT code. r²SCAN+rVV10 with PAW at 480 eV and a dipole correction, on two stoichiometric slabs that meet at one interface, in vacuum. Each slab is about 12 Å thick. The learned potential PET-MAD, with D3, thins the strained film, relaxes each slab's far face, and searches the placings of a few stored endings. It moves a magnetic metal, and some other magnets, only as a whole, and those thin as a usual metal does. For up to three pairs of endings, DFT then relaxes up to 6 Å on each side of the interface, with the rest of the film rigid, and the same atoms of each slab alone. The values are those of the pair with the highest work of separation less the cost of its two cuts, which is the potential's less what the bare slabs gain in DFT. The crystals were relaxed once beforehand in VASP's r²SCAN+rVV10, and PET-MAD ranked their faces.", "check_against_measurements": {"summary": "The works were compared with published values for 30 pairs. The 6 pairs of solid elements, whose values rest on estimated surface energies, were 0.27 J/m² off (root mean square), but the 24 of a metal on a carbide, nitride or boride, mostly measured as liquid drops and then raised by 28% (the median by which the solid metals' calculated surface energies exceed their liquids' measured surface tensions), were 1.3 J/m² too high on average, and their differences hardly beat predicting none (1.15 against 1.26 J/m²). The work functions of 41 faces, nearly all of elements, were 0.31 eV off, and 0.11 eV too low on average. Works between other compounds, and the distance, are unchecked. About a fifth of the library was added after this comparison: most of its magnets, ordered alloys and semimetals, every crystal of over 24 atoms, and those with Pr, Nd or a noble gas.", "properties": {"work of separation": {"bar": "missed, with an error in a change of 1.18 J/m², against a bar of 0.45 and 1.44 for predicting no change", "least_change_taken_as_resolved": "1.45 J/m²"}, "contact potential": {"bar": "missed, with an error in a change of 0.41 eV, against a bar of 0.30 and 0.82 for predicting no change", "least_change_taken_as_resolved": "0.45 eV"}}}, "no_result": "In the learned potential PET-MAD the two crystals' atoms mix at once, so the search found no abrupt interface."}